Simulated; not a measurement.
{"property": "core-level binding energies and their shifts (XPS)", "surface": "bare Pt(111)", "species": "HfCp(NMe2)3 ((cyclopentadienyl)tris(dimethylamido)hafnium), adsorbed whole. 3 of its N are each bonded to 1 Pt of the surface.", "structure_from": "r²SCAN+rVV10 in our DFT code relaxed it, after a search with a learned potential. It's the lowest structure found in which the adsorbate stays whole, and its reactions, which may lead lower, weren't searched for. In that functional it lies at -3.34 eV from the clean slab and the free adsorbate.", "series": ["Core levels after adsorption of compounds of Hf on bare Pt(111), changing the ligands", "Core levels after adsorption of HfCp(NMe2)3 on the close-packed faces of bare metals, changing the metal"], "slab": "The slab was cut from the bulk crystal, with 4 atomic layers. The lowest 2 are held at the bulk's places. Here its cell has 64 Pt, Hf, 11 C, 23 H and 3 N in all, on 1.07 nm², which makes 0.94 of the added species per nm².", "definition": "A binding energy is the energy that takes one electron out of that atom's core shell, with the other electrons relaxed and the nuclei held, as in the main line of an X-ray photoelectron spectrum (XPS). It counts from the Fermi level. For a shift from a gas, the clean face's work function is added. A shift is this line less the other, so that a positive one is a higher binding energy. Its initial-state part is the change in the depth of the shell's Kohn–Sham level without a hole, and its final-state part is the rest, which is negative where the hole is better screened. Satellites, multiplets and vibrations are left out.", "method": "Plane-wave PAW DFT in VASP 6.6.1, in r²SCAN, RPBE and PBEsol, all on that one structure, with a cutoff of 450 eV, real-space projectors, Gaussian smearing of 0.15 eV, a Γ-centred 3×3 mesh, and the Coulomb kernel cut off across the vacuum. The PAW files are Pt, Hf_sv_GW, C, H and N_GW. Each energy is the difference of two self-consistent total energies, with and without the hole (ΔSCF). The hole is spherical and has no spin, and the rest of the core is frozen. The runs have no spin. The electron goes to the Fermi level. Our own classical correction, for a charge and its mirror image with the calculated dipole, takes out the repulsion of the hole's periodic images. Charges are Bader's, from critic2, and count the hole's own. They're only a rough guide to a shift, since a hole makes its atom's basin swell, and the border between two atoms of one element moves easily. So a species' gain of Bader electrons overstates what the hole draws from the slab, most of all where its atom is bonded to the surface. A bond here is a distance within about 0.4 Å of the sum of two covalent radii.", "scale": "The calculation gives only differences, so each functional is made to match one measured line of each element, which no shift depends on: Hf 4f7/2 at 14.2 eV from the Fermi level in hafnium (as given by the X-Ray Data Booklet); N 1s at 405.52 eV in NH3 gas (as given by Jana and Herbert, 2023); C 1s at 290.84 eV in CH4 gas (as given by Wang and Chong, 2025); Pt 4f7/2 at 71.07 eV from the Fermi level in platinum (as given by NIST Technical Note 1289).", "known_errors": "Our lab check was on faces of metals, clean and with atoms or small molecules. r²SCAN missed 19 measured shifts of the substrate's own top atoms by 0.07 eV on average, or 20% of their mean size (RPBE by 0.06 eV and PBEsol by 0.06 eV), and by 0.1 at most, and had the right sign in 15 of the 15 of 0.2 eV or more. It missed 34 binding energies by 0.20 eV on average, or 0.05% (RPBE by 0.26 eV and PBEsol by 0.27 eV), and by 0.7 at most. In a change of those from one species or surface to another it missed by 0.29 eV, or 23% of the changes' mean size. That met our own marks. It had no case like this one, with such a species on this sort of substrate, so these values' errors may be larger. A transition metal's own line in a compound is less sure: r²SCAN missed 6 measured shifts of Ti, Cr, Fe and Co between gases by 0.45 eV on average, or 18% (HSE06 by 0.30 eV). The scale of Hf is set in a metallic crystal, and carries over to other materials less well. On such scales r²SCAN's binding energies of gases were off from measurements by -0.1 to +0.1 eV for Sn, -1.2 to -0.3 eV for Ti, -1.1 to -0.3 eV for Cr, +0.3 to +0.4 eV for Fe and +0.2 to +0.9 eV for Co (at most 0.3%), and no other element was tested. A distance between such a line and another element's has that error too, and shifts between like compounds should be surer. On the molecules by which we chose the PAW files, r²SCAN's shifts differed on average from those of all-electron PySCF, whose whole core relaxes, by 0.04 eV for Hf (2%; 3 molecules; 0.25 eV in the final-state part alone), 0.04 eV for N (1%; 8 molecules; 0.02 eV in the final-state part alone), 0.05 eV for C (1%; 10 molecules; 0.03 eV in the final-state part alone) and 0.03 eV for Pt (2%; 3 molecules; 0.05 eV in the final-state part alone). In tests on Al, Cu or Ru, a line moved by 0.02 eV on average and 0.07 at most with the holes twice as far apart, at the same coverage (6 holes, in PBEsol); by 0.01 eV on average and 0.02 at most with a finer k-mesh (6 holes, in PBEsol); by 0.04 eV on average and 0.14 at most with a cutoff of 600 eV and exact projectors (6 holes, in r²SCAN). At the top of a tall species the holes' distance moved one by 0.11 eV. No thicker slab of a metal was tested. No shift of a surface species from a free molecule was checked against measurements, and such a one also has the error of the face's vacuum level. The lines are for this coverage, and include the field of the species in the other cells. In three PBEsol tests outside metals, a quarter of the coverage moved a line by 0.14 to 0.37 eV, or 14 to 27% of the species' change to the vacuum level. A line also depends on its structure: bonds 0.02 Å shorter moved one molecule's Hf 4f by 0.22 eV.", "substrate": {"about": "Its own lines are of a hole in a supercell of 64 atoms of the bulk crystal, at the slab's calculated lattice. The scales' crystals have lattices of their own, so even a pure metal's line can differ a little from the one that sets its scale.", "binding_energy_eV": {"Pt 4f7/2": {"r²SCAN": 71.06, "RPBE": 71.06, "PBEsol": 71.06}}, "clean_face's_work_function_eV": {"r²SCAN": 5.79, "RPBE": 5.53, "PBEsol": 5.84}, "work_function_with_the_species_in_r²SCAN_eV": 3.36}, "lines": [{"line": "Hf 4f7/2", "atom": "Hf1", "which_is": "Hf in HfCp(NMe2)3, bonded to 3 N and 5 C", "atoms_like_it_with_itself": 1, "bond_lengths_ang": {"N": [2.19, 2.19, 2.19], "C": [2.59, 2.59, 2.61, 2.61, 2.65]}, "height_over_the_clean_face's_outermost_heavy_atom_ang": 2.9, "binding_energy_eV": {"r²SCAN": 16.19, "RPBE": 16.02, "PBEsol": 15.87}, "shifts": [{"from": "free HfCp(NMe2)3's Hf bonded to 3 N and 5 C", "eV": {"r²SCAN": 1.53, "RPBE": 1.31, "PBEsol": 1.54}, "initial-state_part_in_r²SCAN_eV": 3.74, "final-state_part_in_r²SCAN_eV": -2.21}], "in_r²SCAN": {"bader_charge_without_and_with_the_hole_e": [2.24, 2.03], "species'_gain_of_bader_electrons_with_the_hole": 0.93, "correction_for_the_hole's_images_already_included_eV": -0.01}}, {"line": "N 1s", "atom": "N2", "which_is": "N in HfCp(NMe2)3, bonded to 2 C and Hf, and to Pt of the surface", "atoms_like_it_with_itself": 3, "bond_lengths_ang": {"C": [1.47, 1.47], "Hf": [2.19], "surface Pt": [2.14]}, "height_over_the_clean_face's_outermost_heavy_atom_ang": 2.5, "binding_energy_eV": {"r²SCAN": 398.76, "RPBE": 398.79, "PBEsol": 398.92}, "shifts": [{"from": "free HfCp(NMe2)3's N bonded to 2 C and Hf (the mean of 3 such atoms, at 402.88 eV in r²SCAN, which lie from 402.71 to 402.98)", "eV": {"r²SCAN": 1.67, "RPBE": 1.49, "PBEsol": 1.68}, "initial-state_part_in_r²SCAN_eV": 4.2, "final-state_part_in_r²SCAN_eV": -2.53}], "in_r²SCAN": {"bader_charge_without_and_with_the_hole_e": [-1.14, -1.15], "species'_gain_of_bader_electrons_with_the_hole": 0.7, "correction_for_the_hole's_images_already_included_eV": -0.01}}, {"line": "C 1s", "atom": "C3", "which_is": "C in HfCp(NMe2)3, bonded to 3 H and N", "atoms_like_it_with_itself": 6, "bond_lengths_ang": {"H": [1.09, 1.09, 1.11], "N": [1.47]}, "height_over_the_clean_face's_outermost_heavy_atom_ang": 2.8, "binding_energy_eV": {"r²SCAN": 285.19, "RPBE": 285.17, "PBEsol": 285.11}, "shifts": [{"from": "free HfCp(NMe2)3's C bonded to 3 H and N", "eV": {"r²SCAN": 0.23, "RPBE": 0.03, "PBEsol": 0.21}, "initial-state_part_in_r²SCAN_eV": 2.53, "final-state_part_in_r²SCAN_eV": -2.3}], "in_r²SCAN": {"bader_charge_without_and_with_the_hole_e": [0.3, -0.79], "species'_gain_of_bader_electrons_with_the_hole": 0.58, "correction_for_the_hole's_images_already_included_eV": -0.02}}, {"line": "C 1s", "atom": "C4", "which_is": "C in HfCp(NMe2)3, bonded to H, 2 C and Hf", "atoms_like_it_with_itself": 5, "bond_lengths_ang": {"H": [1.08], "C": [1.4, 1.42], "Hf": [2.59]}, "height_over_the_clean_face's_outermost_heavy_atom_ang": 5.2, "doubt": "With a hole in every cell the work function is under 2 eV, so the species probably draws too many electrons. In one such test, putting the holes twice as far apart cut those by 30%, and the line by 0.11 eV. The hole draws much of an electron from the slab, although it lies over 4 Å above the surface. That state may be weak in a spectrum, whose main line would then lie higher.", "binding_energy_eV": {"r²SCAN": 285.16, "RPBE": 285.08, "PBEsol": 285.14}, "shifts": [{"from": "free HfCp(NMe2)3's C bonded to H, 2 C and Hf", "eV": {"r²SCAN": 1.01, "RPBE": 0.78, "PBEsol": 0.99}, "initial-state_part_in_r²SCAN_eV": 2.57, "final-state_part_in_r²SCAN_eV": -1.56}], "in_r²SCAN": {"bader_charge_without_and_with_the_hole_e": [-0.17, -1.28], "species'_gain_of_bader_electrons_with_the_hole": 0.78, "range_of_the_like_atoms'_initial-state_shifts_from_this_one_eV": [-0.09, 0.01], "correction_for_the_hole's_images_already_included_eV": -0.09}}, {"line": "Pt 4f7/2", "atom": "Pt5", "which_is": "surface Pt bonded to 9 Pt, and to N of the species", "atoms_like_it_with_itself": 3, "bond_lengths_ang": {"Pt": "2.75 to 3.05", "species N": [2.13]}, "height_over_the_clean_face's_outermost_heavy_atom_ang": 0.4, "binding_energy_eV": {"r²SCAN": 71.49, "RPBE": 71.41, "PBEsol": 71.41}, "shifts": [{"from": "the substrate's own line", "eV": {"r²SCAN": 0.42, "RPBE": 0.35, "PBEsol": 0.35}, "initial-state_part_in_r²SCAN_eV": 0.29, "final-state_part_in_r²SCAN_eV": 0.13}], "in_r²SCAN": {"bader_charge_without_and_with_the_hole_e": [0.03, 0.07], "correction_for_the_hole's_images_already_included_eV": 0.0}}], "agreement_of_the_functionals": {"shifts_whose_sign_they_agree_on": 4, "shifts_whose_sign_they_disagree_on": 0, "other_shifts_within_0.1_eV_of_zero_in_one_or_more": 1, "their_mean_span": "0.18 eV, or 19% of the shifts' mean size"}, "clean_face's_top_atoms'_binding_energies_in_r²SCAN_eV": ["Pt bonded to 9 Pt, 0.0 Å deep: 70.72", "Pt bonded to 12 Pt, 2.3 Å deep: 71.01"], "structure": {"about": "In Å, with z along the outward normal. The atoms with lines are numbered, and the rest of the species and the slab's nearest atoms follow.", "cell_ang": [[11.102, 0.0, 0.0], [-5.551, 9.615, 0.0], [0.0, 0.0, 23.0]], "atoms": ["Hf1 0.00 0.00 0.00", "N2 -1.89 -1.04 -0.38", "C3 -3.17 -0.39 -0.05", "C4 -1.10 -0.23 2.33", "Pt5 1.41 -0.81 -2.48", "C -0.13 -1.25 2.29", "C 1.13 -0.63 2.31", "C 0.95 0.76 2.31", "C -0.44 1.01 2.34", "H -0.31 -2.32 2.29", "H 2.08 -1.14 2.34", "H 1.74 1.49 2.33", "H -0.91 1.97 2.41", "H -2.17 -0.37 2.40", "C 3.14 -0.42 -0.05", "N 1.87 -1.07 -0.41", "C 1.95 -2.49 -0.04", "H 3.35 -0.56 1.02", "H 3.96 -0.88 -0.62", "H 3.13 0.64 -0.30", "H 1.03 -3.02 -0.29", "H 2.76 -2.98 -0.61", "H 2.17 -2.60 1.02", "C -1.23 2.94 -0.04", "N -0.04 2.15 -0.38", "C 1.13 2.95 0.04", "H -2.15 2.39 -0.25", "H -1.20 3.25 1.01", "H -1.26 3.86 -0.65", "H 1.05 3.19 1.10", "H 2.06 2.42 -0.16", "H 1.16 3.89 -0.53", "C -1.99 -2.44 0.03", "H -3.97 -0.83 -0.66", "H -3.42 -0.56 1.00", "H -3.15 0.67 -0.27", "H -2.24 -2.49 1.10", "H -1.07 -2.99 -0.17", "H -2.80 -2.94 -0.53", "Pt -1.40 -0.81 -2.46", "Pt 0.00 1.62 -2.45", "Pt 6.92 -0.79 -2.94", "Pt 4.15 -5.59 -2.93", "Pt 4.18 -0.79 -2.94", "Pt 2.78 -3.22 -2.93", "Pt 1.40 4.02 -2.92", "Pt 2.77 6.40 -2.92", "Pt -0.01 0.01 -4.69", "Pt 2.82 1.64 -2.86", "Pt 0.00 -3.25 -2.86", "Pt 2.73 -7.98 -2.88", "Pt 1.36 -2.34 -5.11", "Pt 2.71 0.01 -5.11"]}, "run_times": ["the ground state of a slab in VASP, in PBEsol and then RPBE and then r²SCAN (102 atoms): 4,313 s on 16 vCPUs (AMD EPYC).", "a core hole of a slab in VASP, in PBEsol and then RPBE and then r²SCAN, 5 runs (102 atoms): 2,071 to 3,673 s each on 16 vCPUs (AMD EPYC, Intel Xeon)."]}